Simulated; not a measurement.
{"fragment": "H", "formula": "H", "covered_by": "Ni*, 15 in the cell, or 13.0 a nm²", "face": "NiSi₂(111)", "about": "Part of a network of reactions for the thermal atomic layer deposition of NiSi2 on itself. The slab was cut from the crystal at rev-vdW-DF2's lattice (a = 5.437 Å), and is 10.9 Å thick, with its lowest 50% of atoms held and Si outermost. In rev-vdW-DF2 it had the lowest surface energy of 18 endings of 9 low-index faces that aren't polar, each in its smallest cell, at chemical potentials midway between those of the film's equilibria with its two neighbouring solids. In rev-vdW-DF2's tests of this slab with Cl, CO and an adatom, a finer k-mesh than the energies' moved an energy of adsorption by up to 0.02 eV (2.5%), a wider cell (where the site was the same) by 0.009 eV (1.1%), and more held layers by 0.01 eV (1.2%), where the percentages are of those energies' mean size.", "method": "Plane-wave PAW DFT in our DFT code. rev-vdW-DF2 made the structures and vibrations, from starts that learned potentials proposed, and r²SCAN+rVV10, optB88-vdW and RPBE are single points on those structures. optB88-vdW is close kin to rev-vdW-DF2, so their agreement shows little. RPBE has no dispersion, so it binds large fragments too weakly, to the slab and to each other. A star marks what is adsorbed. Energies are electronic, with no zero-point energy unless they say so. PET-MAD ran with D3 dispersion. The slab is Ni36Si72, with its lowest 54 atoms held, in a cell of 1.15 nm² by 27.5 Å, with a dipole correction. Its k-mesh is 2×2 shifted for structures and 3×3 shifted for energies, which are extrapolated from a Gaussian smearing of 0.2 eV. Each energy had a search for lower electronic states. rev-vdW-DF2's also tested for a magnet, and the other methods have spin only where it found one. But r²SCAN+rVV10, which favours magnets, was tried with spin on this layer in any case. In a bond or a structure the slab's atoms are marked (s) and the layer's (l), and z is from the slab's highest atom under the layer alone. Atoms count as bonded within 1.22 times the sum of their covalent radii plus 0.1 Å, and hollows of different stacking aren't told apart. Wavenumbers are with the slab held still, so by the reduced mass the stretch of a bond to one of its atoms is too low, by up to about half where that atom is much the lighter. The layer is held still too, so the stretch of a heavy atom's bond to one of its light atoms can be several times too low. The layer serves as the surface. Its atoms stay near their places in the lowest arrangement found in which all touch the slab, and none of the slab's moves by over about 1.8 Å. Each energy is taken against that layer alone. Whatever the equation names is added to the whole layer. Whether such a layer would form, or last at a process's temperature, isn't tested here.", "the_layer_alone_in_rev-vdW-DF2": {"copies_by_their_bonds": {"Ni to 3 Ni and 4 Si": 9, "Ni to 1 Ni and 3 Si": 6}, "contacts_of_bonding_length_between_copies": {"Ni–Ni": 18}, "it_rebuilds_the_face": "It moves atoms of the slab by up to about 1.3 Å."}, "known_errors": ["Against 9 binding energies of H, O and small molecules on Ru, Rh and Ir, derived from measurements, the mean absolute error was 0.33 eV (29% of the mean size) in rev-vdW-DF2, 0.49 (43%) in r²SCAN+rVV10, 0.33 (29%) in optB88-vdW and 0.29 (25%) in RPBE. In rev-vdW-DF2, all of them were too strong. RPBE's error is mostly that of NH₃ and two alkanes, which it binds too weakly or not at all. In rev-vdW-DF2, 7 differences between them of over 0.2 eV (0.61 on average) were 25% off, and 100% had the right sign. So rev-vdW-DF2 missed our pass mark (0.2 eV and 25%, with differences under 50% off and 85% right in sign). Trends between faces are barely tested. No measured case had a halogen, a precursor or a large ligand, or was on Mo or a compound.", "That check is of clean faces. Among spectators only two values were checked, water's binding among O on Ru and CO's barrier to burning among O on Rh (with 0.44 of a layer, against the measured 0.5), and the mean absolute error was 0.18 eV (20% of the mean size) in rev-vdW-DF2, 0.33 (37%) in r²SCAN+rVV10, 0.18 (21%) in optB88-vdW and 0.27 (30%) in RPBE. These are too few for a pass.", "A lower arrangement may exist. A fragment that is no step's reactant has seldom had such a start.", "Of 161 random states and tops on covered faces, a search twice as long from another seed found one lower by over 0.1 eV for 29 (18%), by 1.12 eV at most, and only a higher one for 25. It found one for 1 of the 2 that had none.", "In 14 random cases with no spin in the narrower cells, VASP's r²SCAN+rVV10 gave the saddles' heights over their two ends within 0.008 eV of this program's on average (1.0% of their mean size), and 0.04 eV at worst."], "search": "The learned potential PET-MAD relaxed 32 starts. Another learned potential relaxed the lowest again, with more starts. DFT relaxed 5 of the proposed structures.", "reaction": "0.5 H2(g) → H*", "its_energy_eV": {"covered": {"rev-vdW-DF2": -0.13, "r²SCAN+rVV10": -0.29, "optB88-vdW": -0.03, "RPBE": 0.02, "range": "0.31 eV, 264% of their mean size (0.26 eV without RPBE)", "signs": "too near zero to tell"}, "clean": {"rev-vdW-DF2": -0.28, "r²SCAN+rVV10": -0.42, "optB88-vdW": -0.3, "RPBE": -0.22}}, "rise_from_the_clean_face_eV": {"rev-vdW-DF2": 0.15, "r²SCAN+rVV10": 0.13, "optB88-vdW": 0.27, "RPBE": 0.24, "range": "0.14 eV, 71% of their mean size (0.14 eV without RPBE)", "signs": "agree"}, "in_rev-vdW-DF2": {"bonded": "H to 2 Ni", "bonded_on_the_clean_face": "H to 1 Si", "bonds_to_the_slab_Å": {"H1–Ni(l)": [1.65, 1.67]}, "bader_charge_e": -0.21, "work_function_eV": {"the_layer_alone": 5.04, "with_it": 5.01}, "wavenumbers_cm-1": "311 962 1296", "structure_Å": "H1 0.00 0.00 1.03; Ni(l) -0.33 -0.71 -0.44; Ni(l) -0.43 1.52 0.56"}, "run_times": ["a search for a fragment's layers with the learned potential PET-MAD (135 atoms): 3,081 s on 16 vCPUs (AMD EPYC).", "anneals by molecular dynamics, and relaxations with a learned potential, and not DFT (123 atoms): 106 s on one shared H100.", "relaxations with a learned potential, and not DFT, 2 runs (123 to 124 atoms): 2 to 9 s each on one shared H100.", "rev-vdW-DF2 relaxation of a slab in our DFT code, 9 runs (123 to 124 atoms): 103 to 405 s each on 16 vCPUs (AMD EPYC, Intel Xeon).", "rev-vdW-DF2 single point on a slab in our DFT code, with a search for lower electronic states, 3 runs (123 to 124 atoms): 33 to 837 s each on 16 vCPUs (AMD EPYC, Intel Xeon).", "a search for a fragment's poses with the learned potential PET-MAD (124 atoms): 113 s on 16 vCPUs (AMD EPYC).", "r²SCAN+rVV10 single point on a slab in our DFT code, with a search for lower electronic states, 2 runs (123 to 124 atoms): 295 to 323 s each on 16 vCPUs (AMD EPYC).", "optB88-vdW single point on a slab in our DFT code, with a search for lower electronic states, 2 runs (123 to 124 atoms): 65 to 96 s each on 16 vCPUs (AMD EPYC).", "RPBE single point on a slab in our DFT code, with a search for lower electronic states, 2 runs (123 to 124 atoms): 72 to 93 s each on 16 vCPUs (AMD EPYC, Intel Xeon).", "r²SCAN+rVV10 single point on a slab in our DFT code, with a search for lower electronic states, 2 runs (123 to 124 atoms): 535 to 758 s each on 32 vCPUs (Intel Xeon).", "rev-vdW-DF2 force constants of an adsorbate by finite differences in our DFT code (124 atoms): 180 s on 16 vCPUs (Intel Xeon)."]}